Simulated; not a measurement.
{"formula": "CaInF6", "space_group": "Fm-3m", "property": "magnetic moments under pressure", "method": {"name": "r²SCAN, from cells of slightly less and more volume with the shape and atoms relaxed, at 0 K", "program": "dft", "known_error": "In our tests of r²SCAN on three strongly magnetic metals, the net moment's fall with pressure was within 12% of the measured one in two of them, but three times too small in YFe₂, and in 29 crystals whose d ln m/d ln V was 1 or more, another meta-GGA found no magnetic order in half, and typically differed by a factor of two in the rest."}, "notes": ["The remaining notes are on the crystal's structure and ground state.", "r²SCAN can give a metal moments that are too large, or that the real one lacks, and can choose the wrong order."], "caution": "Some of these results are doubtful; see the notes after them.", "structure": {"cell": {"a": 8.626}, "sites": [["Ca", "4a", 0, 0, 0], ["In", "4b", 0.5, 0.5, 0.5], ["F", "24e", 0.26, 0, 0]], "relaxed_in": "r²SCAN", "starting_structure": "a calculated one from the Alexandria database"}, "values": {"log_moment_slope_with_log_volume": 0.03, "hydrostatic_bulk_modulus_GPa": 54.8}, "ground_state": {"method": "r²SCAN", "program": "dft", "energy_above_hull_meV_per_atom": 191, "magnetic_order": "ferromagnetic", "kind_of_order_is_decided_in_this_method": false}, "notes_on_the_results": {"notes": ["With 2% less and more volume (steps of 0.02 in ln V), and the shape and atoms relaxed, in the same magnetic order, the pressure changes by +1.15 and −1.04 GPa, which is a bulk modulus of 54.8 GPa.", "The integral of the spin density's size, which is 0.14 μB per atom, changes by −0.07% when squeezed and by +0.05% when stretched, so d ln m/d ln V is 0.03. The net moment doesn't change.", "Its elastic constants didn't settle whether the structure is mechanically stable, and these results are for it with its symmetry kept.", "The remaining notes are on the crystal's structure and ground state.", "The magnetic order is undecided, since the lowest states are too close to rank with confidence.", "The crystal's carriers and moments are those of holes in its anions' p bands. A functional without exact exchange spreads such holes too far, and so can a hybrid on the same symmetric structure. A real crystal would probably trap them, on single anions or in bonds between two, and not be a magnetic metal."]}, "run_times": {"this_property": ["r²SCAN relaxation in a fixed cell, 3 runs (8 atoms, 8×8×8 k-mesh, spin-polarised): from 6 s (1 step) to 10 s (3 steps) on 16 vCPUs (AMD EPYC), summing to 26 s."]}}